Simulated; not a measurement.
{"title": "A matched pair for the selective deposition of Mo: MoCl₅, with Hthd as the inhibitor, on Mo(110) and on SiO₂", "precursor": "MoCl₅ [molybdenum pentachloride]", "inhibitor": "Hthd [2,2,6,6-tetramethyl-3,5-heptanedione (enol)]", "co-reactant": "H₂ [hydrogen]", "series": ["Selective deposition: MoCl₅ [molybdenum pentachloride], after each inhibitor, on two surfaces. The first is bare Mo(110), and the second is amorphous SiO₂ with 4.1 OH per nm²"], "method": "Plane-wave PAW DFT, on periodic slabs. Learned potentials quenched any glass and proposed the poses and paths, and r²SCAN+rVV10 refined the lowest, so it gives the structures, bond lengths and charges. The other functionals' energies are single points on those structures, with hybrids only where the slab has a gap. A lower pose or path may exist, and only a few sorts of first reaction were searched. On a layer those were up to three sorts at what is left of the surface, and one attack on the inhibitor.", "known_errors": "Such calculations failed our test of whether they predict a measured selectivity. A kinetic rule, which we fixed beforehand, turned their energies into a call of growth on one surface, on the other, or with no selectivity. It was right for 22 of 50 published cases (44%), where always saying “no selectivity” is right for 25. Of the 25 selective cases it got 6 and had 3 backwards, and it called 9 of the other 25 selective. Where all the functionals agreed it was right for 19 of 38. On 24 further cases it got 11, as does that same guess. This tests the slabs, the energies and that rule together, and says nothing of any one energy's accuracy. The simpler comparisons of rates that are given here weren't tested themselves, and neither they nor the methods' agreement should be read as a forecast of whether or where a film grows. Each surface is one small, ideal patch, which is taken to stay as it is. A rate is that of the most reactive site that was found, however scarce, so a face with few such sites can seem as reactive as one with many. Steps, grain boundaries, dirt, later reactions, the precursor's decomposition in the gas and the growth of nuclei are left out, so a ratio of first steps' rates isn't a film's selectivity. This method's transition states missed our check against measurements: r²SCAN+rVV10 put 18 of 19, mostly of small molecules on silicon and metals, lower against the gas than experiments do, and was off by 0.38 eV on average (76% of their mean size, or 3.7 decades in a rate at 250 °C), and rev-vdW-DF2 by 0.30 eV (59%). A second check judged r²SCAN+rVV10's mean errors by pass marks that we fixed beforehand. Its measurements are mostly of small molecules, and its desorptions mostly of weakly bound ones, near 200 K. The 55 free-energy barriers to desorption from metals were 22% off, mostly too high, which passes, but is no better than guessing one value for all (rev-vdW-DF2 was 30% off, mostly too low, and misses). Without Au and Ag r²SCAN+rVV10's error is 32%, which would miss. The 31 on bare oxides and graphite were 18% off, which passes (rev-vdW-DF2 was 29% off, and misses). The 20 prefactors of desorption were 1.5 decades off, mostly too high, which only just passes, but is no better than guessing one value for all. The 16 free-energy barriers to a first reaction on metals were 26% off, mostly too low, which misses (rev-vdW-DF2 was 26% off, mostly too low, and misses). The 14 free-energy barriers to a layer's decomposition on metals were 51% off, mostly too high, which misses, and is no better than guessing one value for all (rev-vdW-DF2 was 50% off, and misses). The worst was four times too high, in a perfect layer that left its fragments no free site, and 3 more layers gave no value. The 10 chances that a precursor reacts at a collision were 4.2 decades off, too high in 8, which misses, and is no better than guessing one value for all (rev-vdW-DF2 was 4.0 decades off, too high in 8, and misses). About half of those references are our estimates from the dose that saturates a face, whereas the calculation is for its best site. The 12 chances that H₂ or CH₄ reacts at a collision with a metal were 1.6 decades off, too high in 12, which passes (rev-vdW-DF2 was 1.0 decades off, too high in 10, and passes). The 43 full layers' densities were 27% off, which misses. On metals the outcome was right for 42 of 43 molecules that react on heating, and 18 of 27 that leave whole, which misses. Another 5 of its slowest cases hadn't ended. No rate was checked for a precursor of Mo, Ru or Hf, on a native oxide, or for any precursor on a layer. The SiO₂ slab isn't in its lowest form. The values here count from the slab as it was prepared, unless they say otherwise.", "definitions": "Energies are electronic ones, in eV, with no zero-point term. A binding energy, a top and a reaction energy count from the surface and the molecule apart, and are negative where they lie lower. A reaction's top is its highest saddle, or what stands in for one, and its products may lie higher still. Its barrier is that top above the whole molecule's bound state, as it's given. No barrier was searched between that state and the gas or a path's start, so the desorption barrier is taken as the binding's size. A reaction's values are those of the site where its path was followed, and its product may lie lower at another. A table of the fastest reaction's rates takes each method's own fastest at each temperature. But on a layer each reaction's way in from the gas was followed too, and gives the top where it's the harder step. A layer's loss counts from the intact layer, with any co-reactant apart. It's that of one of the better-held molecules, so a weaker one may go sooner, and the last ones later. A method that has no value for it is given r²SCAN+rVV10's in the fates. Those and the uptakes are a freshly dosed layer's, before any co-reactant. A star marks what is bound to the surface, and ·H a molecule or ligand that has taken up a hydrogen.", "rates": {"about": "Rates are by transition-state theory, from each named method's energies on r²SCAN+rVV10's structures, with a value for each temperature. The spread is the range of the methods' logarithms. rev-vdW-DF2 and optB88-vdW are close kin, so their agreement shows little. Gases are ideal, with their translation, rigid rotation, symmetry number and spin. Calculated vibrations are r²SCAN+rVV10's harmonic ones, of the whole molecule and of the surface's light atoms that it engages. A small imaginary one counts as real, and any under 50 cm⁻¹ is raised to that. Vibrations from the clean face are r²SCAN+rVV10's harmonic ones for the same sort of state without the inhibitor, so they leave out any entropy that crowding takes. Estimated vibrations come from a rule of ours, which turns a gas's rigid motions into soft vibrations and is fitted to calculated ones, so their prefactors are only typical ones. On 919 calculated states, most of them outside that fit, it misses the free energy's thermal part by 12% on average (about 13-fold in a rate at 280 °C), and by far more with bulky ligands, so it's shifted to match a like calculated state where there is one. Every site is taken to cover 0.2 nm², to match the calculated one, to ignore its neighbours and to trap each molecule that strikes it while it's empty. Desorption follows from that by detailed balance. “At once” marks a constant over kT/h, about 10¹³ s⁻¹, where this theory fails and no spread is given. A reaction's rate is how fast an unreacted site is converted for good, if that were its only reaction. A product can fall back until its by-product leaves, or until a further step uses it up, which is assumed to take a second. Only the time that a site spends unreacted is counted, so a rate can exceed that step's. A reaction with no barrier, whose product lies below the bound molecule, is taken straight from the gas, with no wait as that molecule, so its rate is an upper limit. A layer's group that leaves as a molecule counts as lost only once it's in the gas. An H atom that splits off an arriving molecule on a metal is assumed not to return. The rate includes the wait for a molecule, so it can't exceed the collisions, and methods that all reach that limit may still differ on the barrier. Tunnelling, other conformers and a weakly bound molecule's free gliding are left out, so the spread isn't the whole error. These are single steps on an ideal face, and not rates of growth.", "celsius": [250, 400, 550], "pressures_Pa": {"precursor": 10, "inhibitor": 100, "co-reactant": 100}}, "surfaces": {"Mo(110)": {"is": "bare Mo(110)", "work_function_eV": {"r²SCAN+rVV10": 4.74}}, "SiO₂": {"is": "amorphous SiO₂ with 4.1 OH per nm²", "note": "This is one patch of 1.5 nm² of one glass, whose sites differ from each other and from other patches'. It has strained small rings, and hollows about 5 Å deep.", "slab's_band_edges_from_the_vacuum_eV": {"r²SCAN+rVV10": {"highest_filled": -8.15, "lowest_empty": -1.93}, "HSE06-D3(BJ)": {"highest_filled": -9.09, "lowest_empty": -1.75}}}}, "precursor_on_the_clean_surfaces": {"Mo(110)": {"cell": "1.12 nm², 64 atoms before the gas, 3×3 k-points and 510 eV", "doubts": ["Some of these results are doubtful; see the notes after them."], "whole_molecule": {"held_by": "4 bonds between its Mo and the face's Mo and 8 bonds between its Cl and the face's Mo", "shortest_distances_Å": {"its Mo to the face's Mo": 2.58, "its Cl to the face's Mo": 2.41}, "its_most_stretched_bond": "Mo–Cl, by 16%", "bader_charge_of_the_bound_molecule_e": -1.8, "binding_energy_eV": {"r²SCAN+rVV10": -6.78, "rev-vdW-DF2": -6.31, "optB88-vdW": -6.23, "spread": "0.55 eV (8%)"}, "vibrations": "calculated", "desorption": {"log10_prefactor_per_second_at_400_C": 17.4, "log10_rate_constant_per_second": {"r²SCAN+rVV10": [-46.6, -32.3, -23.3], "rev-vdW-DF2": [-42.0, -28.8, -20.4], "optB88-vdW": [-41.3, -28.2, -19.9], "spread": [5.3, 4.1, 3.4]}}}, "fastest_reaction_by_r²SCAN+rVV10_at_400_C": {"equation": "MoCl₅ → MoCl₄* + Cl*", "doubts": ["Some of these results are doubtful; see the notes after them."], "sort": "scission of its Mo–Cl bond", "bader_charge_of_the_gas's_atoms_at_its_end_e": -2.19, "reaction_energy_eV": {"r²SCAN+rVV10": -7.56, "rev-vdW-DF2": -6.98, "optB88-vdW": -6.85, "spread": "0.71 eV (9%)"}, "vibrations": "calculated", "notes_on_the_results": {"doubts": ["No barrier was found on the path to its product, so its rate is an upper limit."]}}, "notes_on_the_results": {"doubts": ["The search for poses also met a reacted state (MoCl₅ → MoCl₃* + Cl* + Cl*) at about -7.7 eV in r²SCAN+rVV10, below the bound molecule and every product on the surface that is given. No path to it is given, so the molecule may be held more firmly than these values and rates suggest."]}}, "SiO₂": {"whole_molecule": {"held_by": "1 bond between its Mo and the face's O and 1 hydrogen bond between its Cl and the face's H", "shortest_distances_Å": {"its Mo to the face's O": 2.28, "its Cl to the face's H": 2.11}, "bader_charge_of_the_bound_molecule_e": -0.04, "binding_energy_eV": {"r²SCAN+rVV10": -1.08, "rev-vdW-DF2": -0.9, "optB88-vdW": -1.18, "HSE06-D3(BJ)": -1.15, "spread": "0.28 eV (26%)"}, "vibrations": "calculated", "desorption": {"log10_prefactor_per_second_at_400_C": 17.6, "log10_rate_constant_per_second": {"r²SCAN+rVV10": [8.3, 10.4, 11.7], "rev-vdW-DF2": [10.0, 11.7, 12.8], "optB88-vdW": [7.4, 9.7, 11.1], "HSE06-D3(BJ)": [7.6, 9.9, 11.3], "spread": [2.6, 2.0, 1.7]}}}, "fastest_reaction_by_r²SCAN+rVV10_at_400_C": {"equation": "O–H* + MoCl₅ → O–MoCl₄* + HCl", "doubts": ["Some of these results are doubtful; see the notes after them."], "sort": "exchange of its Cl with the face's O–H", "lengths_at_its_top_Å": {"O–H, parting": 1.83, "H–Cl, forming": 1.31, "Mo–O, forming": 1.96}, "reaction_energy_with_the_by_product_in_the_gas_eV": {"r²SCAN+rVV10": -0.2, "rev-vdW-DF2": -0.15, "optB88-vdW": -0.4, "HSE06-D3(BJ)": -0.35, "spread": "0.25 eV (125%)"}, "the_same_with_the_product_settled_to_a_lower_form_which_the_rates_do_not_use_eV": {"r²SCAN+rVV10": -0.67, "rev-vdW-DF2": -0.5, "optB88-vdW": -0.65, "HSE06-D3(BJ)": -0.72, "spread": "0.22 eV (33%)"}, "desorption_barrier_of_the_by_product_eV": {"r²SCAN+rVV10": 0.34, "rev-vdW-DF2": 0.31, "optB88-vdW": 0.4, "HSE06-D3(BJ)": 0.37, "spread": "0.09 eV (26%)"}, "vibrations": "calculated", "log10_prefactor_per_second_at_400_C": 13.3, "notes_on_the_results": {"doubts": ["Another proposed path, which might be lower, came to nothing in DFT."]}}, "other_reactions": [{"equation": "MoCl₅ → MoCl₄* + Cl*", "no_result": "DFT followed it, but its top, its product or its rate was unsound, so its values are left out. As calculated it wasn't clearly faster than those that are given, though it might be."}]}}, "inhibitor_on_the_clean_surfaces": {"Mo(110)": {"cell": "1.54 nm², 88 atoms before the gas, 3×3 k-points and 540 eV", "whole_molecule": {"held_by": "4 bonds between its C and the face's Mo and 4 bonds between its O and the face's Mo", "shortest_distances_Å": {"its C to the face's Mo": 2.18, "its O to the face's Mo": 2.1}, "its_most_stretched_bond": "C–O, by 13%", "bader_charge_of_the_bound_molecule_e": -1.48, "binding_energy_eV": {"r²SCAN+rVV10": -3.16, "rev-vdW-DF2": -2.69, "optB88-vdW": -2.73, "spread": "0.47 eV (15%)"}, "vibrations": "calculated", "desorption": {"log10_prefactor_per_second_at_400_C": 19.4, "log10_rate_constant_per_second": {"r²SCAN+rVV10": [-10.9, -4.1, 0.1], "rev-vdW-DF2": [-6.4, -0.6, 3.0], "optB88-vdW": [-6.8, -0.9, 2.8], "spread": [4.5, 3.5, 2.9]}}}, "fastest_reaction_by_r²SCAN+rVV10_at_400_C": {"equation": "Hthd → thd* + H*, by O–H scission", "sort": "scission of its O–H bond", "lengths_at_its_top_Å": {"O–H, parting": 1.21}, "bader_charge_of_the_gas's_atoms_at_its_end_e": -2.31, "reaction_energy_eV": {"r²SCAN+rVV10": -4.59, "rev-vdW-DF2": -4.02, "optB88-vdW": -4.03, "spread": "0.57 eV (12%)"}, "vibrations": "calculated", "log10_prefactor_per_second_at_400_C": 13.3}, "other_reactions": [{"equation": "Hthd → C₁₁H₁₉O₂* + H*, by C–H scission", "doubts": ["Some of these results are doubtful; see the notes after them."], "r²SCAN+rVV10": {"reaction_energy_eV": -3.47}, "notes_on_the_results": {"doubts": ["Its reaction energy is that of a lower form of the product, to which no way was calculated."]}}]}, "SiO₂": {"whole_molecule": {"held_by": "1 hydrogen bond between its O and the face's H", "shortest_distances_Å": {"its O to the face's H": 1.71}, "bader_charge_of_the_bound_molecule_e": 0.04, "binding_energy_eV": {"r²SCAN+rVV10": -1.26, "rev-vdW-DF2": -1.15, "optB88-vdW": -1.53, "HSE06-D3(BJ)": -1.34, "ωB97M-V": -1.33, "spread": "0.38 eV (30%)"}, "vibrations": "calculated", "desorption": {"log10_prefactor_per_second_at_400_C": 18.3, "log10_rate_constant_per_second": {"r²SCAN+rVV10": [7.5, 9.9, 11.4], "rev-vdW-DF2": [8.6, 10.8, 12.1], "optB88-vdW": [5.0, 7.9, 9.8], "HSE06-D3(BJ)": [6.7, 9.3, 10.9], "ωB97M-V": [6.9, 9.5, 11.0], "spread": [3.6, 2.9, 2.3]}}}, "fastest_reaction_by_r²SCAN+rVV10_at_400_C": {"equation": "OH* + Hthd → thd* + H₂O", "sort": "condensation of its O–H with the face's O–H group", "lengths_at_its_top_Å": {"O–H, parting": 1.55, "Si–O, parting": 2.01, "H–O, forming": 1.0, "Si–O, forming": 1.68}, "reaction_energy_with_the_by_product_in_the_gas_eV": {"r²SCAN+rVV10": -0.17, "rev-vdW-DF2": -0.11, "optB88-vdW": -0.48, "HSE06-D3(BJ)": -0.32, "ωB97M-V": -0.36, "spread": "0.37 eV (218%)"}, "the_same_with_the_product_settled_to_a_lower_form_which_the_rates_do_not_use_eV": {"r²SCAN+rVV10": -0.32, "rev-vdW-DF2": -0.19, "optB88-vdW": -0.5, "HSE06-D3(BJ)": -0.35, "ωB97M-V": -0.47, "spread": "0.31 eV (97%)"}, "desorption_barrier_of_the_by_product_eV": {"r²SCAN+rVV10": 0.44, "rev-vdW-DF2": 0.34, "optB88-vdW": 0.41, "HSE06-D3(BJ)": 0.35, "ωB97M-V": 0.4, "spread": "0.10 eV (23%)"}, "vibrations": "calculated", "log10_prefactor_per_second_at_400_C": 12.0}, "other_reactions": [{"equation": "Hthd → thd* + H*, by O–H scission, opening one of the face's Si–O bonds", "doubts": ["Some of these results are doubtful; see the notes after them."], "r²SCAN+rVV10": {"reaction_energy_eV": -0.61}, "notes_on_the_results": {"doubts": ["At 400 °C its product mostly falls back.", "Its reaction energy is that of a lower form of the product, to which no way was calculated."]}}]}}, "inhibitor_layers": {"Mo(110)": {"form": "a layer of C₁₁H₁₉O₂ from Hthd, held by C–Mo and O–Mo bonds (Hthd → C₁₁H₁₉O₂* + ½ H₂)", "molecules_in_the_cell": 2, "molecules_per_nm2": 1.3, "height_Å": 5.4, "bonds_to_the_face": {"C–Mo": {"for_each_molecule": 4.0, "mean_Å": 2.33}, "O–Mo": {"for_each_molecule": 5.0, "mean_Å": 2.19}}, "share_of_the_face_hidden_from_above": 0.71, "widest_opening_from_above_Å": 4.1, "widest_opening_with_one_missing_Å": 6.6, "energy_of_adding_the_first_eV": {"r²SCAN+rVV10": -3.84, "rev-vdW-DF2": -3.44, "optB88-vdW": -3.49, "spread": "0.40 eV (10%)"}, "loss_by_H₂": {"equation": "C₁₁H₁₉O₂* + H₂ → Hthd + H*", "doubts": ["Some of these results are doubtful; see the notes after them."], "note": "In r²SCAN+rVV10 its top is crossed far faster than this, and the rate is set by the escape of what leaves.", "reaction_energy_with_the_by_product_adsorbed_eV": {"r²SCAN+rVV10": 0.11, "rev-vdW-DF2": 0.22, "optB88-vdW": 0.3, "spread": "0.19 eV (173%)"}, "reaction_energy_with_the_by_product_in_the_gas_eV": {"r²SCAN+rVV10": 3.0, "rev-vdW-DF2": 2.72, "optB88-vdW": 2.92, "spread": "0.28 eV (9%)"}, "vibrations": "calculated", "log10_rate_per_molecule_per_second": {"r²SCAN+rVV10": [-19.7, -13.0, -8.8], "rev-vdW-DF2": [-17.0, -10.9, -7.1], "optB88-vdW": [-18.9, -12.4, -8.3], "spread": [2.7, 2.1, 1.7]}, "notes_on_the_results": {"doubts": ["One of its bonds parts where no saddle was located, so its saddle is that of another stage.", "This is of H₂'s binding. The bound molecule has a bond far longer than in the gas (H–H, by 23%), so it's only loosely called whole."]}}}, "SiO₂": {"form": "a layer of C₁₁H₁₉O₂ from Hthd, held by O–Si bonds, in place of some of the face's OH (Hthd + OH* → C₁₁H₁₉O₂* + H₂O)", "doubts": ["Some of these results are doubtful; see the notes after them."], "molecules_in_the_cell": 2, "molecules_per_nm2": 1.4, "height_Å": 4.9, "bonds_to_the_face": {"O–Si": {"for_each_molecule": 1.5, "mean_Å": 1.77}}, "hydrogen_bonds": {"the face's O–H to its O": {"for_each_molecule": 0.5, "mean_Å": 1.92}}, "share_of_the_face_hidden_from_above": 0.73, "widest_opening_from_above_Å": 3.4, "widest_opening_with_one_missing_Å": 6.9, "face's_protons_left_in_the_cell": {"O–H": 4}, "energy_of_adding_the_first_eV": {"r²SCAN+rVV10": -0.32, "rev-vdW-DF2": -0.19, "optB88-vdW": -0.5, "HSE06-D3(BJ)": -0.35, "ωB97M-V": -0.46, "spread": "0.31 eV (97%)"}, "loss_by_heat": {"equation": "C₁₁H₁₉O₂* + H* → Hthd", "doubts": ["Some of these results are doubtful; see the notes after them."], "reaction_energy_with_the_by_product_in_the_gas_eV": {"r²SCAN+rVV10": 3.46, "rev-vdW-DF2": 3.07, "optB88-vdW": 3.61, "HSE06-D3(BJ)": 3.58, "ωB97M-V": 3.58, "spread": "0.54 eV (16%)"}, "vibrations": "calculated", "log10_rate_per_molecule_per_second": {"r²SCAN+rVV10": [-13.5, -6.4, -2.3], "rev-vdW-DF2": [-9.7, -3.7, -0.3], "optB88-vdW": [-14.9, -7.6, -2.9], "HSE06-D3(BJ)": [-14.6, -7.3, -2.9], "ωB97M-V": [-14.6, -7.3, -2.8], "spread": [5.2, 3.9, 2.6]}, "notes_on_the_results": {"doubts": ["The layer is crowded, in that its weakest molecule gains up to 0.5 eV less than a lone one in r²SCAN+rVV10. Any one molecule's loss can relieve that, so a fast loss may only thin the layer."]}}, "loss_by_H₂": {"equation": "C₁₁H₁₉O₂* + H₂ → Hthd + H*", "doubts": ["Some of these results are doubtful; see the notes after them."], "reaction_energy_with_the_by_product_in_the_gas_eV": {"r²SCAN+rVV10": 1.49, "rev-vdW-DF2": 1.33, "optB88-vdW": 1.79, "HSE06-D3(BJ)": 1.47, "ωB97M-V": 1.62, "spread": "0.46 eV (31%)"}, "vibrations": "calculated", "log10_rate_per_molecule_per_second": {"r²SCAN+rVV10": [-15.4, -11.2, -8.6], "rev-vdW-DF2": [-14.8, -10.8, -8.2], "optB88-vdW": [-15.3, -11.2, -8.5], "HSE06-D3(BJ)": [-15.2, -11.1, -8.5], "ωB97M-V": [-17.0, -12.5, -9.6], "spread": [2.2, 1.7, 1.4]}, "notes_on_the_results": {"doubts": ["The layer is crowded, in that its weakest molecule gains up to 0.5 eV less than a lone one in r²SCAN+rVV10. Any one molecule's loss can relieve that, so a fast loss may only thin the layer."]}}, "notes_on_the_results": {"doubts": ["At 200 °C, with the inhibitor at 100 Pa and what it gives off at 0.1 Pa, this layer's free energy is up to 0.2 eV a cell above that of a layer of 1 molecule, by r²SCAN+rVV10 and a lone molecule's thermal terms. So it would fill only with more of the inhibitor, or less of that gas."]}}}, "precursor_on_a_full_layer": {"Mo(110)": {"cell": "1.54 nm², with 152 atoms in the slab and its layer, 2×2 k-points and a cutoff of 540 eV", "not_searched": ["No further reaction was searched, since in the learned potential the precursor reacts freely with the face itself."], "whole_molecule": {"held_by": "bonding of its Mo to the face's Mo and bonding of its Cl to the face's Mo", "shortest_distances_Å": {"its Mo to the face's Mo": 2.57}, "height_of_its_Mo_above_the_undisturbed_layer's_highest_heavy_atom_Å": -2.4, "bader_charge_of_the_bound_molecule_e": -2.11, "binding_energy_eV": {"r²SCAN+rVV10": -6.24, "rev-vdW-DF2": -5.67, "optB88-vdW": -5.62, "spread": "0.62 eV (10%)"}, "vibrations": "estimated", "desorption": {"log10_prefactor_per_second_at_400_C": 18.1, "log10_rate_constant_per_second": {"r²SCAN+rVV10": [-40.7, -27.6, -19.3], "rev-vdW-DF2": [-35.2, -23.3, -15.8], "optB88-vdW": [-34.8, -23.0, -15.5], "spread": [5.9, 4.6, 3.8]}}}, "fastest_reaction_by_r²SCAN+rVV10_at_400_C": {"equation": "MoCl₅ → MoCl₄* + Cl*, where the product has changes beyond this equation (1 more Cl parted from the Mo)", "doubts": ["Some of these results are doubtful; see the notes after them."], "sort": "scission of its Mo–Cl bond", "reaction_energy_eV": {"r²SCAN+rVV10": -7.3, "rev-vdW-DF2": -6.67, "optB88-vdW": -6.61, "spread": "0.69 eV (9%)"}, "vibrations": "from the clean face and estimated", "notes_on_the_results": {"doubts": ["No barrier was found on the path to its product, so its rate is an upper limit.", "That nothing hinders its way from the gas is the learned potential's finding alone.", "Other bonds changed too, or an inhibitor was pushed up, and the energies include that."]}}, "other_reactions": [{"equation": "MoCl₅ → its products* (Mo–Cl parted)", "doubts": ["Some of these results are doubtful; see the notes after them."], "r²SCAN+rVV10": {"reaction_energy_eV": -7.29}, "notes_on_the_results": {"doubts": ["No barrier was found.", "That nothing hinders its way from the gas is the learned potential's finding alone."]}}]}, "SiO₂": {"not_searched": ["The clean face's reaction MoCl₅ → MoCl₄* + Cl* wasn't searched here."], "whole_molecule": {"held_by": "no bond or hydrogen bond, going by distances", "shortest_distances_Å": {"its Cl to the face's Si": 3.56}, "height_of_its_Mo_above_the_undisturbed_layer's_highest_heavy_atom_Å": -0.9, "bader_charge_of_the_bound_molecule_e": -0.01, "binding_energy_eV": {"r²SCAN+rVV10": -0.66, "rev-vdW-DF2": -0.58, "optB88-vdW": -0.87, "HSE06-D3(BJ)": -0.81, "spread": "0.29 eV (44%)"}, "vibrations": "estimated", "desorption": {"log10_prefactor_per_second_at_400_C": 16.5, "log10_rate_constant_per_second": {"r²SCAN+rVV10": [11.6, 12.7, "at once"], "rev-vdW-DF2": [12.3, "at once", "at once"], "optB88-vdW": [9.5, 11.1, 12.1], "HSE06-D3(BJ)": [10.1, 11.6, 12.5], "spread": [2.8, null, null]}}}, "fastest_reaction_by_r²SCAN+rVV10_at_400_C": {"equation": "O–H* + MoCl₅ → O–MoCl₄* + HCl", "sort": "exchange of its Cl with the face's O–H", "lengths_at_its_top_Å": {"O–H, parting": 1.26, "H–Cl, forming": 1.54, "Mo–O, forming": 1.86}, "reaction_energy_with_the_by_product_in_the_gas_eV": {"r²SCAN+rVV10": 0.49, "rev-vdW-DF2": 0.61, "optB88-vdW": 0.35, "HSE06-D3(BJ)": 0.32, "spread": "0.29 eV (59%)"}, "vibrations": "calculated and from the clean face and estimated", "log10_prefactor_per_second_at_400_C": 11.1, "notes_on_the_results": {"doubts": ["The search met a form of the layer that lies 0.32 eV below the one that it was given, and its energies count from that."]}}, "notes_on_the_results": {"doubts": ["The search met a form of the layer that lies 0.32 eV below the one that it was given, and its energies count from that."]}}}, "precursor_on_a_layer_with_one_molecule_missing": {"Mo(110)": {"cell": "1.54 nm², with 120 atoms in the slab and its layer, 2×2 k-points and a cutoff of 540 eV", "not_searched": ["No further reaction was searched, since in the learned potential the precursor reacts freely with the face itself."], "whole_molecule": {"held_by": "bonding of its Mo to the face's Mo and bonding of its Cl to the face's Mo", "shortest_distances_Å": {"its Mo to the face's Mo": 2.66}, "height_of_its_Mo_above_the_undisturbed_layer's_highest_heavy_atom_Å": -2.2, "bader_charge_of_the_bound_molecule_e": -1.97, "binding_energy_eV": {"r²SCAN+rVV10": -7.27, "rev-vdW-DF2": -6.73, "optB88-vdW": -6.72, "spread": "0.55 eV (8%)"}, "vibrations": "estimated", "desorption": {"log10_prefactor_per_second_at_400_C": 18.1, "log10_rate_constant_per_second": {"r²SCAN+rVV10": [-50.7, -35.3, -25.6], "rev-vdW-DF2": [-45.4, -31.3, -22.3], "optB88-vdW": [-45.3, -31.2, -22.2], "spread": [5.4, 4.1, 3.4]}}}, "fastest_reaction_by_r²SCAN+rVV10_at_400_C": {"equation": "MoCl₅ → MoCl₄* + Cl*", "doubts": ["Some of these results are doubtful; see the notes after them."], "sort": "scission of its Mo–Cl bond", "reaction_energy_eV": {"r²SCAN+rVV10": -7.71, "rev-vdW-DF2": -7.21, "optB88-vdW": -7.17, "spread": "0.54 eV (7%)"}, "vibrations": "from the clean face and estimated", "notes_on_the_results": {"doubts": ["No barrier was found on the path to its product, so its rate is an upper limit.", "That nothing hinders its way from the gas is the learned potential's finding alone."]}}, "other_reactions": [{"equation": "MoCl₅ → its products* (Mo–Cl parted)", "doubts": ["Some of these results are doubtful; see the notes after them."], "r²SCAN+rVV10": {"reaction_energy_eV": -7.54}, "notes_on_the_results": {"doubts": ["No barrier was found.", "That nothing hinders its way from the gas is the learned potential's finding alone."]}}]}, "SiO₂": {"not_searched": ["The clean face's reaction MoCl₅ → MoCl₄* + Cl* wasn't searched here."], "whole_molecule": {"held_by": "bonding of its Mo to the face's O and hydrogen bonding of its Cl to the face's H", "shortest_distances_Å": {"its Cl to the face's H": 2.09, "its Mo to the face's O": 2.23}, "height_of_its_Mo_above_the_undisturbed_layer's_highest_heavy_atom_Å": -1.0, "bader_charge_of_the_bound_molecule_e": -0.07, "binding_energy_eV": {"r²SCAN+rVV10": -1.27, "rev-vdW-DF2": -1.09, "optB88-vdW": -1.35, "HSE06-D3(BJ)": -1.3, "spread": "0.26 eV (20%)"}, "vibrations": "estimated", "desorption": {"log10_prefactor_per_second_at_400_C": 17.6, "log10_rate_constant_per_second": {"r²SCAN+rVV10": [5.9, 8.5, 10.2], "rev-vdW-DF2": [7.6, 9.8, 11.2], "optB88-vdW": [5.1, 7.9, 9.7], "HSE06-D3(BJ)": [5.6, 8.3, 10.0], "spread": [2.5, 1.9, 1.5]}}}}}, "comparison": {"about": "These are calculated steps on ideal slabs, and no forecast of whether or where a film grows, even where the methods agree. A rule that we built on such steps called 22 of 50 published cases of selective deposition rightly (44%), where always saying “no selectivity” gets 25. What follows comes from the same states as the rates above. The precursor's uptake is how often an empty site gains it for at least a second. Where the bound molecule stays that long, every collision is assumed to count, less any that a calculated saddle before that state turns back. Otherwise it's the collisions times the chance of its likeliest reaction that leaves its central atom there. It has a range where a product can fall back or carry that atom off, or where the whole molecule, if it ignored its neighbours, would fill most sites but leaves within a second, as the further step that uses that state up takes a second or no time. Where r²SCAN+rVV10 has a by-product leave within that second, its calculated exit is the further step, and gives no range. By our own criterion the inhibitor stays where a lone molecule takes the layer's form within 100 s at 100 Pa, and then can't return to the gas within a second. A form that loses an H to a metal, or an acidic one to a bare metallic nitride's N or a metal's adsorbed O (whose hop to the metal is assumed), stays instead unless it's over 0.2 eV uphill in free energy, with that H adsorbed or gone as H₂ at 0.1 Pa, and always where we lack the H's energy. The layer is then taken to be complete, unless heat removes one of its molecules, or takes one over the top of a scission on a metal (other than a β hydrogen's), within a second, which may only thin it, and the precursor then has no rate. Nor has it where a form that wouldn't last crosses such a top, or loses one of two fragments other than H, sooner than it returns to the gas. Otherwise, where no form stays the surface is taken to be clean, though a few molecules may still break there, and where only another form does, whose layer wasn't calculated, the precursor has no rate. A layer is full by our own cut-off on what a further molecule gains, and a missing molecule's site is as it was before the inhibitor came. Further bonds, cross-links and reactions of a molecule's leftover ligands are left out, and only a few sorts of loss were searched. A form that has given off a by-product is assumed not to return, though on a hydroxylated oxide it might, by taking a neighbouring OH's proton.", "the_inhibitor's_fate": {"Mo(110)": {"note": "These leave out its decomposition, which has no calculated rate.", "r²SCAN+rVV10": ["stays unless it decomposes", "stays unless it decomposes", "stays unless it decomposes"], "rev-vdW-DF2": ["stays unless it decomposes", "stays unless it decomposes", "stays unless it decomposes"], "optB88-vdW": ["stays unless it decomposes", "stays unless it decomposes", "stays unless it decomposes"]}, "SiO₂": {"r²SCAN+rVV10": ["stays but may not fill its layer", "stays but may not fill its layer", "stays but may not fill its layer"], "rev-vdW-DF2": ["reacts too slowly to stay", "reacts too slowly to stay", "reacts too slowly to stay"], "optB88-vdW": ["stays", "stays", "stays"], "HSE06-D3(BJ)": ["stays", "stays but may not fill its layer", "stays but may not fill its layer"], "ωB97M-V": ["stays", "stays", "stays"]}}, "log10_of_the_precursor's_uptake_on_Mo(110)_over_that_on_SiO₂": {"without the inhibitor": {"r²SCAN+rVV10": [1.0, 1.8, 2.2], "rev-vdW-DF2": [2.0, 2.5, 2.8], "optB88-vdW": [0.0, 0.4, 1.0], "spread": [2.0, 2.1, 1.8]}}, "at_400_C": {"the inhibitor": "By r²SCAN+rVV10, on Mo(110) the inhibitor stays unless it decomposes, and on SiO₂ it stays but may not fill its layer. On Mo(110) one more molecule would still lower the free energy, by about 0.8 eV, so a real layer may be denser, and may block better. On Mo(110) no rate is given for the layer's loss by heat. On SiO₂ the full layer's free energy is up to 0.3 eV a cell above that of 1 of its 2 molecules, with its by-product at 0.1 Pa, so it may not fill. By rev-vdW-DF2, on SiO₂ it reacts too slowly to stay. The film's own surface is like Mo(110), so in this model further doses of the inhibitor would fare on the film as they do there.", "without the inhibitor": "By r²SCAN+rVV10, on Mo(110) the precursor binds by 6.8 eV and stays, and is assumed to be taken up at every collision, which is an upper limit, as any barrier on its way in is left out. On SiO₂ the precursor is taken up by reacting (O–H* + MoCl₅ → O–MoCl₄* + HCl), at about 10^2 s⁻¹. On SiO₂ that reaction may have an easier way than the one that is given, so the rate may be too low. Its calculated uptake is at least tenfold faster on Mo(110) by r²SCAN+rVV10 and rev-vdW-DF2, but within tenfold on the two by optB88-vdW. It's over 1 s⁻¹ on both by all 3 methods."}}}